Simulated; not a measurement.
{"formula": "LaY4Cu5", "space_group": "P4/mmm", "property": "orbital make-up of the electronic states", "method": {"name": "r²SCAN, with Löwdin's projections of the states", "program": "our DFT code", "known_error": "In our tests on 61 crystals, our DFT code and VASP agreed within 0.05 eV on a centre and 1 point on a share nine times in ten, but another choice of orbitals often changes a share by 10 to 60% of itself, and typically moves a centre by 0.1 eV, or by 0.3 for an early metal's d and 0.7 for a metal's p."}, "notes": ["Our DFT code projects the states on free atoms' orbitals, made orthogonal by Löwdin's method, and our own script averages over energy, so counts and shares are approximate.", "A shell's centre is the mean energy of the middle 80% of its filled states, over all its element's atoms, and its marks are the means around their 10% and 90% points. Its count includes its share of the bonds, so a formally empty shell has one too.", "Energies are from the Fermi level, and states are counted down to −12 eV, or −17 for La 5d and Y 4d. A shell may have gaps between its marks, so its centre is a mean and needn't be a level. Weight in a distant band can pull a mark far out, and the centre too.", "Densities of states are of both spins, and are converged to about 5%, except beside narrow peaks and in dips. Those at the Fermi level are averaged over about 0.1 eV, so beside a steep edge they take in its tail.", "The rest of the states lies in shells that aren't named, such as most elements' outer s, or in no orbital, as between the atoms. Most metals' empty p shells aren't projected on, so their neighbours' counts and shares take in part of that weight.", "The d shells of La and Y are wide enough to take in part of the neighbours' states, so their weight in the filled states and at the Fermi level can be too high.", "The f shell of La is empty in the free atom, so its count is mixed in from other states, and its weight in the filled states and at the Fermi level depends much on the projection."], "values": {"filled_shells": {"La 5d": {"electrons_per_atom": 2.5, "centre_eV": -1.82, "lower_mark_eV": -4.0, "upper_mark_eV": -0.2}, "La 4f": {"electrons_per_atom": 0.2, "centre_eV": -1.39, "lower_mark_eV": -3.4, "upper_mark_eV": -0.2}, "Y 4d": {"electrons_per_atom": 2.2, "centre_eV": -1.98, "lower_mark_eV": -4.0, "upper_mark_eV": -0.3}, "Cu 3d": {"electrons_per_atom": 9.7, "centre_eV": -3.13, "lower_mark_eV": -3.5, "upper_mark_eV": -2.7}}, "states_at_the_fermi_level_per_eV_per_atom": 0.61, "mean_states_per_eV_per_atom_in_ranges_from_the_fermi_level": {"−1.5 to 0 eV": 0.6, "−0.3 to 0 eV": 0.65, "0 to 0.3 eV": 0.63, "0 to 1.5 eV": 0.76}, "shares_at_the_fermi_level_percent": {"Y 4d": 47, "La 5d": 20, "Cu 3d": 8, "La 4f": 2, "the rest": 24}, "states_at_the_fermi_level_per_eV_per_atom_of_its_element": {"La 5d": 1.18, "La 4f": 0.11, "Y 4d": 0.71, "Cu 3d": 0.098}}, "structure": {"cell": {"a": 3.489, "c": 17.577}, "sites": [["La", "1a", 0, 0, 0], ["Y", "2g", 0, 0, 0.2062], ["Y", "2g", 0, 0, 0.4021], ["Cu", "1d", 0.5, 0.5, 0.5], ["Cu", "2h", 0.5, 0.5, 0.1144], ["Cu", "2h", 0.5, 0.5, 0.3035]], "relaxed_in": "r²SCAN", "starting_structure": "a calculated one from the Alexandria database"}, "ground_state": {"method": "r²SCAN", "program": "our DFT code", "energy_above_hull_meV_per_atom": 30, "magnetic_order": "none"}, "notes_on_the_results": {"notes": ["Within 1.5 eV of the Fermi level the density of states, per eV and atom and averaged over about 0.1 eV, is highest (1.52) at +0.75 eV. It stays above half of that from +0.38 to +0.93 eV. Within 1.5 eV of the Fermi level it is lowest (0.17) at +1.20 eV."]}, "run_times": {"this_property": ["Our DFT code, r²SCAN single point with density of states (10 atoms, 300 k-points, 1,444-point k-mesh for the density of states): 26 s on 16 vCPUs (AMD EPYC)."]}}